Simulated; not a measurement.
{"formula": "Na3Co2SbO6", "space_group": "C2/m", "property": "lattice thermal conductivity", "of": {"temperature_K": 300}, "method": {"name": "the phonons' Boltzmann equation with three-phonon, four-phonon and isotope scattering but none by spins, and wave-like tunnelling between branches, on forces from r²SCAN+U", "program": "The DFT code, phono3py 4.13 and FourPhonon 1.3, with our own scripts for the force constants", "known_error": "In our test of r²SCAN near 300 K on 44 crystals that are bonded in three dimensions, it lay typically 13% above single crystals' measured values and 50% above polycrystals', and one in ten was off by a factor of 2. None of those was a metal or a magnet, or held hydrogen."}, "notes": ["The crystal is taken as perfectly ordered, and any mixing of its elements on one kind of site, as in a solid solution, would usually lower the conductivity, and greatly if their masses differ widely.", "The conductivity is a mean over directions, for the perfect lattice as it is at 0 K, whether or not that survives to this temperature.", "The force constants were fitted to the forces in 118 randomly displaced supercells, with Born charges found by perturbation theory with PBEsol+U, on the crystal as relaxed in that, with a U of 3.32 eV on Co.", "The forces are those of the ferromagnetic state that was calculated, at 0 K. Heat that the spins carry is left out, and so is their scattering of phonons. That scattering would lower the lattice's part, above all where the spins are disordered. In our test at 300 K, MnF₂, MnO and MnTe, and NiO and Fe₂O₃ with a U, came out at 0.7 to 1.4 times their measured conductivities, but Cr₂O₃ at 3.4 times.", "The strongest bonds set the cubic forces' share, which says little of a loosely held atom.", "The carriers' medians are weighted by the heat that each mode carries, and that of the free path needn't be the product of the other two. These medians follow whichever modes still carry the heat, so more scattering can raise them.", "Branches are counted from the lowest at each wavevector.", "The phonons' mesh has 810 wavevectors, and a listed mode's share of the heat is that of all its equivalent wavevectors together. The modes nearest Γ also stand for the longer waves that the mesh misses, so their shares, and those of the lowest frequencies, depend on the mesh.", "Tunnelling between branches is in the conductivity, and is left out of the shares of the heat and of the medians.", "An element's sites are numbered in the order in which the structure lists them.", "The heat capacity and the diffusivity too are the vibrations' alone.", "Wavevectors q are in the reciprocal axes of the conventional cell.", "The values leave out spin–orbit coupling.", "The remaining notes are on the crystal's structure and ground state.", "In our tests on oxides, the gap in r²SCAN with a U missed measured ones by 0.5 eV on average, and was about as often too wide as too narrow.", "r²SCAN+U can choose the wrong magnetic order, or give one to a crystal that really has none."], "caution": "The crystal's structure or ground state is in some doubt; see the notes after the results.", "structure": {"cell": {"a": 5.376, "b": 9.295, "c": 5.617, "beta": 108.65}, "sites": [["Na", "2a", 0, 0, 0], ["Na", "4g", 0, 0.3261, 0], ["Co", "4h", 0, 0.1662, 0.5], ["Sb", "2d", 0, 0.5, 0.5], ["O", "4i", 0.2546, 0, 0.7052], ["O", "8j", 0.2259, 0.3426, 0.7061]], "relaxed_in": "r²SCAN+U (U = 2.3 eV on Co)", "starting_structure": "a calculated one from the Materials Project"}, "values": {"conductivity_W_per_m_K": 7.4, "conductivity_by_axis_W_per_m_K": {"a": 8.8, "b": 7.9, "c": 5.7}, "principal_conductivities_W_per_m_K": [5.4, 7.9, 8.8], "isotopically_pure_conductivity_W_per_m_K": 7.4, "conductivity_in_100_nm_grains_W_per_m_K": 5.2, "conductivity_by_axis_within_one_100_nm_grain_W_per_m_K": {"a": 6.1, "b": 5.8, "c": 3.7}, "frequency_below_which_heat_is_carried_in_100_nm_grains_cm-1": {"50%": 104, "90%": 231}, "percent_of_heat_by_the_lowest_three_branches_in_100_nm_grains": 73, "lattice_thermal_diffusivity_mm2_per_s": 2.4, "isochoric_heat_capacity_MJ_per_m3_K": 3.02, "heat_carriers": {"median_free_path_nm": 30, "median_speed_km_per_s": 3.5, "median_lifetime_ps": 7.7, "percent_of_heat_capacity_that_carries_half_the_heat": 1.0}, "frequency_below_which_heat_is_carried_cm-1": {"50%": 84, "90%": 207}, "percent_of_heat_by_frequency_cm-1": {"0 to 50": 25, "50 to 100": 34, "100 to 150": 23, "150 to 200": 6, "200 to 250": 6, "250 to 300": 2, "over 300": 4}, "percent_of_heat_by_branch": {"1": 17, "2": 34, "3": 29, "4": 2, "5": 1, "6": 1, "7 to 36": 15}, "modes_that_carry_the_most_heat": [{"branch": 3, "at": "q = (1/9, 0, 0)", "equivalent_wavevectors": 2, "frequency_cm-1": 48, "speed_km_per_s": 6.6, "lifetime_ps": 46, "percent_of_heat": 4.0}, {"branch": 3, "at": "q = (0, 1/5, 0)", "equivalent_wavevectors": 2, "frequency_cm-1": 48, "speed_km_per_s": 6.7, "lifetime_ps": 29, "percent_of_heat": 2.7}, {"branch": 3, "at": "q = (0, 0, 1/9)", "equivalent_wavevectors": 2, "frequency_cm-1": 42, "speed_km_per_s": 5.9, "lifetime_ps": 41, "percent_of_heat": 2.7}, {"branch": 2, "at": "q = (1/9, 1/5, 0)", "equivalent_wavevectors": 4, "frequency_cm-1": 38, "speed_km_per_s": 3.7, "lifetime_ps": 56, "percent_of_heat": 2.6}, {"branch": 3, "at": "q = (1/9, 1/5, −1/9)", "equivalent_wavevectors": 4, "frequency_cm-1": 70, "speed_km_per_s": 6.3, "lifetime_ps": 18, "percent_of_heat": 2.4}, {"branch": 2, "at": "q = (0, 1/5, 1/9)", "equivalent_wavevectors": 4, "frequency_cm-1": 39, "speed_km_per_s": 3.9, "lifetime_ps": 43, "percent_of_heat": 2.2}, {"branch": 1, "at": "q = (1/9, 0, −1/9)", "equivalent_wavevectors": 2, "frequency_cm-1": 29, "speed_km_per_s": 3.5, "lifetime_ps": 78, "percent_of_heat": 1.9}, {"branch": 2, "at": "q = (1/9, 0, −1/9)", "equivalent_wavevectors": 2, "frequency_cm-1": 31, "speed_km_per_s": 3.8, "lifetime_ps": 60, "percent_of_heat": 1.7}], "heat_capacity_weighted_anharmonic_linewidth_percent_of_frequency": 1.9, "cubic_forces_at_classical_thermal_displacements_percent_of_harmonic": 17, "four_phonon_percent_of_heat_carrying_phonons_scattering": 7, "tunnelling_percent_of_conductivity": 5}, "ground_state": {"method": "r²SCAN+U", "program": "dft", "energy_above_hull_meV_per_atom": 0, "magnetic_order": "ferromagnetic", "kind_of_order_is_decided_in_this_method": false}, "notes_on_the_results": {"notes": ["The direction of the lowest principal value lies 2° from the normal to a and b.", "The conductivity would be 8% higher without four-phonon scattering, and unchanged in the relaxation-time approximation.", "Our own correction for the longest sound waves, which phono3py's mesh samples poorly, gives 12% of the conductivity.", "The grains' walls are taken to scatter every phonon. The conductivity in grains includes 0.38 W/(m K) of tunnelling, which was calculated again with the walls' scattering added to the modes' widths. The values by axis within one grain include tunnelling.", "Tunnelling isn't calculated again for the mean values without four-phonon scattering and with one isotope of each element, but is held at 0.38 W/(m K).", "By the fitted force constants, the lowest optical mode at Γ is 144 cm⁻¹, with 66% of its kinetic energy on Na (56% on Na1 and 10% on Na2), 16% on Sb and 16% on Co; and the lowest mode of the waves that double the cell, at q = (0, 0, 1/2), is 76 cm⁻¹, moving the atoms mostly along a, with 39% of its kinetic energy on Co, 38% on Sb and 22% on O (14% on O2). A mode can be low because its atoms are heavy, so these shares needn't show which atom is held most loosely.", "A separate calculation of its harmonic spectrum, by frozen waves, found no imaginary mode at its own wavevectors.", "The remaining notes are on the crystal's structure and ground state.", "The magnetic order is undecided, since the lowest states are too close to rank with confidence.", "The gap depends on the order: in r²SCAN+U and on the same k-points, another state, with opposed spins and no net moment, has a gap that is 0.05 eV wider."]}, "run_times": {"this_property": ["Drawing of randomly displaced supercells: 2 s on 4 vCPUs (AMD EPYC).", "r²SCAN+U single point, 104 runs (spin-polarised): from 11 s (36 atoms, 12 k-points) to 2.3 min (60 atoms, 9 k-points) on 16 vCPUs (AMD EPYC), summing to 50 min.", "r²SCAN+U single point, 18 runs (36 atoms, spin-polarised): from 33 s (6 k-points) to 64 s (9 k-points) on 4 vCPUs (AMD EPYC), summing to 13 min.", "PBEsol+U single point, 5 runs (12 atoms, spin-polarised): from 7 s (84 k-points) to 33 s (288 k-points) on 4 vCPUs (AMD EPYC), summing to 71 s.", "PBEsol+U search for the lowest filling of the orbitals, 2 runs (12 atoms, 3×3×3 k-mesh, spin-polarised, light settings): 6 to 54 s each on 4 vCPUs (AMD EPYC).", "PBEsol+U relaxation (12 atoms, 84 k-points, spin-polarised, 5 steps): 11 s on 16 vCPUs (AMD EPYC).", "PBEsol+U single point with band energies, 2 runs (12 atoms, 288 k-points, spin-polarised): 11 s (bands at 24 k-points) and 14 s (bands at 151 k-points) on 16 vCPUs (AMD EPYC).", "PBEsol+U single point with band energies (12 atoms, 288 k-points, bands at 10 k-points, spin-polarised): 24 s on 4 vCPUs (AMD EPYC).", "PBEsol+U DFPT permittivity and Born charges with their ground state (12 atoms, 5×5×5 k-mesh, 6×6×6 k-mesh for the field's response in a reduced basis, 800-point k-mesh for the sum of the electric susceptibility, spin-polarised): 3.5 min on 16 vCPUs (AMD EPYC).", "phono3py and FourPhonon, phonon Boltzmann transport with three-phonon scattering and randomly sampled four-phonon processes, after a fit of force constants to given forces (12 atoms, 810 three-phonon q-points): 6.8 min on 16 vCPUs (AMD EPYC).", "Together these used 17 vCPU-hours."]}}